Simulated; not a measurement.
{"fragment": "Ru(cyclo[C(CH2CH2)CHCHCHCH])(EtCp)", "formula": "RuC14H17", "abbreviations": {"EtCp": "ethylcyclopentadienyl, C7H9"}, "face": "Ru(10-11)", "about": "Part of a network of reactions for the thermal atomic layer deposition of Ru on itself. The slab was cut from the crystal at rev-vdW-DF2's lattice (a = 2.711, c = 4.276 Å), and is 6.5 Å thick, with its lowest 50% of atoms held. In rev-vdW-DF2 its surface energy is 10% above that of the lowest face that was tried, (0001). In rev-vdW-DF2's tests of this slab with Cl, CO and an adatom, a finer k-mesh than the energies' moved an energy of adsorption by up to 0.02 eV (1.0%), a wider cell (where the site was the same) by 0.008 eV (0.4%), and more held layers by 0.09 eV (4.8%), where the percentages are of those energies' mean size.", "method": "Plane-wave PAW DFT. rev-vdW-DF2 made the structures and vibrations, from starts that learned potentials proposed, and r²SCAN+rVV10, optB88-vdW and RPBE are single points on those structures. optB88-vdW is close kin to rev-vdW-DF2, so their agreement shows little, and RPBE has no dispersion, so it binds large fragments too weakly. A star marks what is adsorbed. Each fragment is alone in its cell on a clean face, where a film that grows is crowded and rough. Energies are electronic, with no zero-point energy unless they say so. The slab is Ru96, with its lowest 48 atoms held, in a cell of 1.59 nm² by 25 Å, with a dipole correction. Its k-mesh is 2×2 shifted for structures and 2×2 shifted for energies, which are extrapolated from a Gaussian smearing of 0.2 eV. Each energy had a search for lower electronic states. rev-vdW-DF2's also tested for a magnet, and the other methods have spin only where it found one. Free molecules and solids were relaxed in rev-vdW-DF2 too, in cells and meshes of their own, and each method has one cutoff for them and the slab. Atoms count as bonded within 1.22 times the sum of their covalent radii plus 0.1 Å, and hollows of different stacking aren't told apart. Wavenumbers are with the slab held still, so by the reduced mass the stretch of a bond to one of its atoms is too low, by up to about half where that atom is much the lighter.", "search": "The learned potential PET-MAD relaxed 112 starts, which were made by docking it at random sites. It then tried 96 changes to the lowest. Another learned potential relaxed 144 more starts. DFT relaxed 4 of the proposed structures.", "known_errors": ["Against 9 binding energies of H, O and small molecules on Ru, Rh and Ir, derived from measurements, the mean absolute error was 0.33 eV (29% of the mean size) in rev-vdW-DF2, 0.49 (43%) in r²SCAN+rVV10, 0.33 (29%) in optB88-vdW and 0.29 (25%) in RPBE. In rev-vdW-DF2, all of them were too strong. RPBE's error is mostly that of NH₃ and two alkanes, which it binds too weakly or not at all. In rev-vdW-DF2, 7 differences between them of over 0.2 eV (0.61 on average) were 25% off, and 100% had the right sign. So rev-vdW-DF2 missed our pass mark (0.2 eV and 25%, with differences under 50% off and 85% right in sign). Trends between faces are barely tested. No measured case had a halogen, a precursor or a large ligand, or was on Mo or a compound.", "In all 26 whole reactions that were checked against tabulated enthalpies (of metal halides, carbonyls and RuO₄), all four methods put the way from the gaseous precursor to the film too far uphill, by a mean 1.6 to 1.9 eV a molecule (47% to 57% of the mean size). Their spread doesn't show this error, and how it's shared among the steps is unknown.", "A random 75 early fragments were searched again, about three times as hard and from another seed. In rev-vdW-DF2 that found a state over 0.1 eV lower (3% of a mean formation energy) in 6 of them, by at most 0.8 eV. The larger ones among them had had about 50 to 65 starts on PET-MAD, where later ones have 112."], "first_starts_that_became_something_else_on_PET-MAD": {"Ru(cyclo[C(CH2CH2)CCHCHCH])(EtCp)* + H*": 11, "Ru(cyclo[C(CH2CH2)CHCHCHCH])(cyclo[C(CH2CH3)CHCCHCH])* + H*": 4, "Ru(cyclo[C(CH2CH2)CHCHCHCH])* + (EtCp)*": 2, "Ru([CH]1[CH][CH]2[CH][C]1[CH2][CH2]2)(EtCp)*": 2, "others": 4}, "formation_energy_eV": {"reaction": "Ru(solid) + 14 CH4(g) → Ru(cyclo[C(CH2CH2)CHCHCHCH])(EtCp)* + 19.5 H2(g)", "rev-vdW-DF2": 10.58, "r²SCAN+rVV10": 11.83, "optB88-vdW": 10.76, "RPBE": 15.58, "range": "5.00 eV, 41% of their mean size (1.25 eV without RPBE)", "signs": "agree"}, "in_rev-vdW-DF2": {"bonded": "Ru to 4 Ru; C to 1 Ru (×5); H to 1 Ru; C to 2 Ru", "bonds_to_the_slab_Å": {"Ru1–Ru(s)": [2.62, 2.66, 2.69, 2.75], "C2–Ru(s)": [2.2], "H4–Ru(s)": [1.78], "C8–Ru(s)": [2.16], "C9–Ru(s)": [2.25], "C11–Ru(s)": [2.29, 2.46], "C13–Ru(s)": [2.23], "C15–Ru(s)": [2.16]}, "own_bonds_Å": {"Ru1–C2": 2.15, "C2–H4": 1.25, "C2–C5": 1.53, "C5–C8": 1.51, "C8–C9": 1.48, "C9–C11": 1.48, "C11–C13": 1.48, "C8–C15": 1.48, "C13–C15": 1.47, "C17–C21": 1.53, "Ru1–C24": 2.32, "C21–C24": 1.5, "Ru1–C25": 2.25, "C24–C25": 1.43, "Ru1–C27": 2.23, "C25–C27": 1.44, "Ru1–C29": 2.25, "C27–C29": 1.43, "Ru1–C31": 2.29, "C24–C31": 1.43, "C29–C31": 1.43}, "bader_charge_e": -0.57, "bader_charges_e": {"Ru1": 0.38, "C2": -0.28, "C5": 0.07, "C8": -0.1, "C9": -0.18, "C11": -0.16, "C13": -0.17, "C15": -0.16, "C17": 0.03, "C21": 0.06, "C24": -0.07, "C25": -0.1, "C27": -0.1, "C29": -0.1, "C31": -0.12}, "work_function_eV": {"clean": 5.2, "with_it": 4.01}, "d_band_centre_of_the_bonded_atoms_when_clean_eV": -1.38, "largest_move_of_a_slab_atom_Å": 0.13, "wavenumbers_cm-1": "28 54 69 79 100 105 113 123 153 167 174 214 218 244 284 306 321 329 347 352 362 419 431 450 532 549 552 581 630 637 714 722 729 755 770 773 779 790 808 845 852 868 882 890 896 909 946 967 971 991 996 1006 1023 1035 1042 1051 1097 1112 1177 1193 1199 1208 1234 1237 1244 1262 1290 1310 1317 1344 1356 1365 1376 1392 1413 1441 1445 1461 1492 1623 2801 2866 2896 2935 2941 2953 3001 3008 3015 3020 3052 3068 3091 3092 3128 3146", "poses_and_their_eV_above_it_on_the_structures_mesh": [["Ru to 4 Ru; C to 1 Ru (×5); H to 1 Ru; C to 2 Ru", 0.0], ["Ru to 4 Ru; C to 1 Ru (×4); H to 1 Ru; C to 2 Ru (×2)", 0.02], ["Ru to 5 Ru; C to 1 Ru (×6); C to 2 Ru (×2)", 0.06]], "structure_Å": "Ru1 0.00 0.00 1.81; C2 -0.56 2.03 2.27; H3 0.18 2.28 3.04; H4 -0.23 3.00 1.56; C5 -1.95 2.44 2.75; H6 -2.15 1.98 3.74; H7 -1.92 3.53 2.94; C8 -3.14 2.18 1.85; C9 -3.77 0.83 1.78; H10 -3.31 0.00 2.32; C11 -5.23 0.99 1.83; H12 -5.86 0.24 2.31; C13 -5.54 2.43 1.94; H14 -6.36 2.79 2.56; C15 -4.26 3.15 1.91; H16 -4.12 4.07 2.49; C17 -2.21 -3.42 4.19; H18 -1.61 -4.14 3.61; H19 -3.23 -3.82 4.26; H20 -1.78 -3.37 5.20; C21 -2.21 -2.05 3.51; H22 -2.88 -1.36 4.05; H23 -2.64 -2.17 2.49; C24 -0.84 -1.45 3.41; C25 -0.35 -0.25 4.01; H26 -0.96 0.44 4.60; C27 1.06 -0.14 3.77; H28 1.71 0.66 4.11; C29 1.45 -1.26 2.99; H30 2.46 -1.49 2.65; C31 0.28 -2.07 2.76; H32 0.25 -3.03 2.26; Ru(s) 0.02 -1.80 -0.27; Ru(s) 1.76 0.25 -0.21; Ru(s) -0.20 1.97 0.10; Ru(s) -2.02 -0.20 0.08; Ru(s) -2.85 2.39 -0.28; Ru(s) -4.57 0.25 -0.23; Ru(s) -6.67 1.95 0.08; Ru(s) -4.91 4.09 0.07"}, "doubts": ["Some of these results are doubtful; see the notes after them."], "notes_on_the_results": {"doubts": ["It has a ring that lies on the slab, and holds its Ru by only one carbon, so it's well on the way to splitting.", "In DFT 1 of its 4 starts didn't stay whole, and the lowest of those became Ru(cyclo[C(CH2CH)CHCHCHCH])(EtCp)* + H*, so this minimum may be a high and short-lived one, whose energy is no guide to how strongly the face binds it."]}, "run_times": ["a search for a fragment's poses with the learned potential PET-MAD (128 atoms): 2,075 s on 16 vCPUs (Intel Xeon).", "relaxations with a learned potential, and not DFT (128 atoms): 37 s on one shared H100.", "rev-vdW-DF2 relaxation of a slab, 5 runs (96 to 128 atoms): 107 to 1,668 s each on 16 vCPUs (AMD EPYC, Intel Xeon).", "rev-vdW-DF2 single point on a slab, with a search for lower electronic states, 4 runs (96 to 128 atoms): 45 to 1,478 s each on 16 vCPUs (AMD EPYC, Intel Xeon).", "r²SCAN+rVV10 single point on a slab, with a search for lower electronic states, 2 runs (96 to 128 atoms): 422 to 629 s each on 16 vCPUs (Intel Xeon).", "optB88-vdW single point on a slab, with a search for lower electronic states, 2 runs (96 to 128 atoms): 58 to 80 s each on 16 vCPUs (AMD EPYC, Intel Xeon).", "RPBE single point on a slab, with a search for lower electronic states, 2 runs (96 to 128 atoms): 39 to 50 s each on 16 vCPUs (AMD EPYC).", "rev-vdW-DF2 force constants of an adsorbate by finite differences in the DFT code, 6 runs (128 atoms): 1,153 to 5,143 s each on 16 vCPUs (AMD EPYC, Intel Xeon)."]}